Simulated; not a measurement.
{"formula": "InI", "space_group": "Cmcm", "property": "the electronic and static permittivities, Born charges and optical vibrations at Γ", "method": {"name": "the dielectric response, starting from the crystal as relaxed in PBEsol", "program": "our DFT code", "run_in": "PBEsol", "as_run": ["Our DFT code calculated the response to a field and the vibrations at Γ by perturbation theory in PBEsol, for the relaxed crystal."], "by_quantity": ["birefringence: PBEsol, of the electrons alone, at long wavelengths; in size", "refractive index: PBEsol, of the electrons alone, at long wavelengths"], "in_general": "Perturbation theory gives the electronic permittivity and, except in most magnets, the Born charges. Where it can't take the ground state's functional, another stands in. Harmonic vibrations give the ions' part. Against measurements, r²SCAN's electronic permittivity was typically 5% off (HSE06's 2%), at worst 31% high or 66% low, and the top frequency 3%. Across 120 crystals, r²SCAN's static permittivity was typically 4% off below 20, and 21% above. Our DFT code gives the electrons' response and force constants. A repeat uses VASP. Our own scripts take slopes where runs give only forces or Berry phases, impose symmetry and sum rules, find the modes, and apply Gonze and Lee's formulas.", "caveats": ["In our tests r²SCAN's ε∞ was 7% above measurement in GaAs, but 29% in Cu₂O, whose band edge has d states."]}, "notes": ["Our DFT code calculated the response to a field and the vibrations at Γ by perturbation theory in PBEsol, for the relaxed crystal."], "caution": "Some of these results are doubtful; see the notes after them.", "values": {"electronic_permittivity": 11.18, "static_permittivity": 40.7, "refractive_index": 3.343, "birefringence": 0.348, "lowest_optical_vibration_at_Γ_in_cm⁻¹": 24, "highest_vibration_at_Γ_without_the_longitudinal_shift_in_cm⁻¹": 88, "highest_vibration_at_Γ_with_the_longitudinal_shift_in_cm⁻¹": 105}, "structure": {"cell": {"a": 4.74, "b": 12.458, "c": 4.689}, "sites": [["In", "4c", 0, 0.0978, 0.25], ["I", "4c", 0, 0.355, 0.25]], "relaxed_in": "PBEsol", "starting_structure": "a measured one from the Crystallography Open Database"}, "notes_on_the_results": {"notes": ["Electronic permittivity ε∞, with the ions held: 10.21 along a, 10.76 along b and 12.55 along c, with a mean of 11.18. Well below the gap and above the vibrations, the mean gives a refractive index of 3.343, and the birefringence is 0.348. In PBEsol, whose gaps are usually too narrow, the least direct gap is only 0.94 eV, so the index and the figures that follow from it may be too large. In our tests r²SCAN's ε∞ was 7% above measurement in GaAs, but 29% in Cu₂O, whose band edge has d states.", "Born charges in e, as means over directions: In +2.64, I −2.64.", "Static permittivity, with the ions free and the cell held: 35.1 along a, 35.3 along b and 51.7 along c, with a mean of 40.7. Of the 29.5 that the ions add to the mean, 13.1 comes from the vibration at 46 cm⁻¹ (kinetic energy 53% In and 47% I), 8.29 from that at 57 cm⁻¹ (53% In and 47% I) and 8.17 from that at 58 cm⁻¹ (53% In and 47% I). The polar vibrations' mean frequency, weighted by what each adds and taken over inverse squares, is 51 cm⁻¹.", "Optical vibrations at Γ, without the longitudinal shift, in cm⁻¹: 24, 45, 46*, 57*, 58*, 59, 71, 74, 88. Those marked * are infrared-active. The lowest one's kinetic energy is 92% In, and the highest one's 54% In and 46% I. With the field that a long polar wave brings, the highest frequency in any direction is 105 cm⁻¹."], "on_the_method": {"caveats": ["In PBEsol, whose gaps are usually too narrow, the least direct gap is only 0.94 eV, so the index and the figures that follow from it may be too large."]}}, "run_times": {"this_calculation": ["Our DFT code, PBEsol DFPT Γ-point phonons, permittivity and Born charges with their ground state (4 atoms, 160 k-points, 1,920-point k-mesh for the field's response in a reduced basis): 25 min on 4 vCPUs (Intel Xeon)."]}}